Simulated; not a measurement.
{"formula": "K2CdAu4S4", "space_group": "Ibam", "property": "electronic permittivity and Born charges", "method": {"name": "HSE06 perturbation theory, with the ions held, on the structure from r²SCAN", "program": "dft", "known_error": "In our tests of HSE06 on 19 crystals without moments, the electronic permittivity was typically 2% from the measured one, and at worst 35% too low."}, "notes": ["The indices and the reflectance, at normal incidence, hold well below the gap and above the vibrations, and the polarisability is by Clausius and Mossotti's relation. A single permittivity is a mean over directions, and the single index and the reflectance follow from the mean electronic permittivity. The principal indices are listed lowest first, and the birefringence is their spread.", "Tensors have x along a and y in the plane of a and b, and a Born tensor is that of the atom at its site's listed position, with a row for each direction of the field. An element's sites are numbered in the structure's order.", "The structure's stability wasn't tested in HSE06.", "The values leave out spin–orbit coupling.", "The remaining notes are on the crystal's structure and ground state.", "The gap in r²SCAN is typically 20 to 30% too narrow, by our tests.", "With spin–orbit coupling a gap in r²SCAN is usually too narrow, so it needn't be nearer the real one than the gap without."], "caution": "Some of these results are doubtful; see the notes after them.", "values": {"electronic_permittivity": 5.03, "refractive_index": 2.24, "principal_refractive_indices": [2.083, 2.292, 2.344], "birefringence": 0.261, "reflectance_below_the_gap": 0.147, "electronic_polarisability_Å3_per_formula_unit": 37.7, "electronic_permittivity_tensor": [[5.5, 0, 0], [0, 5.25, 0], [0, 0, 4.34]], "born_charges_e": [{"site": "K", "mean": 1.41, "tensor": [[1.19, -0.05, 0], [-0.02, 1.29, 0], [0, 0, 1.74]]}, {"site": "Cd", "mean": 2.11, "tensor": [[2.91, 0, 0], [0, 2.15, 0], [0, 0, 1.27]]}, {"site": "Au1", "mean": 0.14, "tensor": [[-0.15, -0.21, 0], [-0.13, 0.28, -0.82], [-0.07, -0.55, 0.3]]}, {"site": "Au2", "mean": 0.17, "tensor": [[0.65, -0.7, 0], [-0.72, 0.14, 0], [0, 0, -0.29]]}, {"site": "S", "mean": -1.38, "tensor": [[-1.57, 0.02, -0.3], [0.03, -1.39, 0.09], [0.03, 0.02, -1.19]]}]}, "structure": {"cell": {"a": 7.027, "b": 10.628, "c": 14.737}, "sites": [["K", "8j", 0.1632, 0.152, 0], ["Cd", "4a", 0, 0, 0.25], ["Au", "8e", 0.25, 0.25, 0.25], ["Au", "8i", 0, 0.5, 0.1363], ["S", "16k", 0.2177, 0.1117, 0.3703]], "relaxed_in": "r²SCAN", "starting_structure": "a measured one from the Crystallography Open Database"}, "ground_state": {"method": "r²SCAN", "program": "dft", "energy_above_hull_meV_per_atom": 0, "magnetic_order": "none"}, "notes_on_the_results": {"notes": ["Those differ slightly, which adds to the error of any difference between the runs, and can by itself fail a check.", "The field's k-mesh was a little too coarse. So HSE06's response is corrected by two thirds of the change that r²SCAN shows from that mesh to a converged one, since HSE06's electronic permittivity changed by about that share in our tests. Uncorrected, the mean electronic permittivity is 4.96.", "The remaining notes are on the crystal's structure and ground state.", "The ground state's band edges weren't searched for again with spin–orbit coupling, so its gap with that may be too wide."]}, "run_times": {"this_property": ["HSE06 single point (22 atoms, 16 k-points): 34 s on 16 vCPUs (Intel Xeon).", "HSE06 DFPT permittivity and Born charges with their ground state (22 atoms, 16 k-points): 38 min on 32 vCPUs (Intel Xeon).", "r²SCAN DFPT permittivity and Born charges with their ground state (22 atoms, 16 k-points): 6.1 min on 16 vCPUs (Intel Xeon).", "r²SCAN DFPT permittivity and Born charges with their ground state (22 atoms, 32 k-points, further k-points of its own for the field's response): 45 s on 16 vCPUs (AMD EPYC).", "Together these used 22 vCPU-hours."]}}